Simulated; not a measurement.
{"formula": "Cu2Sn2Cl7", "space_group": "C2/m", "property": "effective masses", "method": {"name": "r²SCAN+rVV10 without spin–orbit coupling or phonons, as the bare bands' conductivity masses, averaged over each edge's carriers at 300 K", "program": "The DFT code and BoltzTraP2 26.3.1"}, "notes": ["A carrier's mass is the harmonic mean over directions.", "The distance to the next band is the least at one k-point, among the states within 0.1 eV of the edge.", "The moments are held in their order, which a real crystal may have lost at 300 K. Another order, even of nearly the same energy, can halve or double a heavy mass.", "The remaining notes are on the crystal's structure and ground state.", "r²SCAN binds monovalent Cu in halides too weakly against divalent Cu and the metal, by 0.3 to 0.5 eV for each Cu atom in our tests against measurement. So it makes the real CuCl, CuBr and CuI unstable, and halides with less Cu too stable.", "Without a U, the gap in r²SCAN+rVV10 of a compound with moments on an open d shell can be several times too narrow.", "r²SCAN+rVV10 can choose the wrong magnetic order, or give one to a crystal that really has none."], "caution": "Some of these results are doubtful; see the notes after them.", "structure": {"cell": {"a": 8.874, "b": 10.186, "c": 6.405, "beta": 98.68}, "sites": [["Cu", "4i", 0.2433, 0, 0.4462], ["Sn", "4g", 0, 0.2833, 0], ["Cl", "2c", 0, 0, 0.5], ["Cl", "4i", 0.3685, 0, 0.7927], ["Cl", "8j", 0.2124, 0.3154, 0.7302]], "relaxed_in": "r²SCAN+rVV10", "starting_structure": "a calculated one from the Alexandria database"}, "values": {"electron_mass_mₑ": 13, "electron_masses_by_direction_mₑ": {"at 18° from a": 6.8, "along b": 15, "at 18° from the normal to the ab plane": 44}, "electron_density_of_states_mass_mₑ": 8.0, "effective_density_of_conduction_states_at_300_K_per_cm3": 5.7e+20, "distance_to_the_next_conduction_band_of_its_spin_eV": 2.39, "hole_mass_mₑ": 2.7, "hole_masses_by_direction_mₑ": {"at 7° from [10−1]": 1.5, "at 25° from the normal to the ab plane": 4.3, "along b": 5.0}, "hole_density_of_states_mass_mₑ": 2.7, "effective_density_of_valence_states_at_300_K_per_cm3": 1.1e+20, "distance_to_the_next_valence_band_of_its_spin_eV": 0.1}, "ground_state": {"method": "r²SCAN+rVV10", "program": "dft", "energy_above_hull_meV_per_atom": 76, "magnetic_order": "antiferromagnetic"}, "notes_on_the_results": {"notes": ["The gap of these bands, 0.22 eV, is well under HSE06's, 1.05, but HSE06 can overstate the gaps of such compounds, so either may be the nearer.", "The magnetic cell is twice as large as the crystal's primitive cell. That folds the bands, so the next band can be the same one, brought from another wavevector.", "The remaining notes are on the crystal's structure and ground state.", "The crystal's relaxation moved far from the starting structure."], "on_the_method": {"known_error": "We have no test on magnets or on bands as narrow as its electrons', whose masses depend strongly on the functional, and whose real carriers often hop as small polarons."}}, "run_times": {"this_property": ["r²SCAN+rVV10 single point with band energies, 6 runs (22 atoms, 180 k-points, spin-polarised): from 16 s (bands at 1 k-point) to 3.9 min (bands at 320 k-points) on 16 vCPUs, summing to 11 min.", "BoltzTraP2, band interpolation and Boltzmann transport (22 atoms, 14 bands, 297 irreducible k-points): 6 s on 4 vCPUs (AMD EPYC).", "Together these used 3.0 vCPU-hours."]}}